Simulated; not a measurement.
{"formula": "Fe2V3O8", "space_group": "Cmc2_1", "property": "altermagnetism and spin splitting", "method": {"name": "r²SCAN+U (U = 2.5 eV on Fe and 1 eV on V)", "program": "dft", "known_error": "Its classing of a given order agreed with a second analysis for all 137 antiferromagnets in our tests, and r²SCAN overstated the largest splitting by 40% in the one metal that we set against photoemission (Yang et al., arXiv:2405.12575)."}, "notes": ["These values belong to the calculated collinear order, which may well not be the real one, and another order would have others.", "The remaining notes are on the crystal's structure and ground state.", "In our tests on oxides, the gap in r²SCAN with a U missed measured ones by 0.5 eV on average, and was about as often too wide as too narrow.", "r²SCAN+U can choose the wrong magnetic order, or give one to a crystal that really has none.", "With a U, an order of the d orbitals can distort a crystal far more than it really does."], "values": {"is_altermagnet": true, "largest_spin_moment_within_a_sphere_μB": 3.91, "wave_type": "d", "mean_splitting_in_the_top_1_eV_of_filled_states_eV": 0.001, "mean_splitting_in_the_bottom_1_eV_of_empty_states_eV": 0.005, "largest_splitting_in_those_filled_states_eV": 0.009, "is_clearly_below_other_sorts_of_order": null, "best_other_order_less_best_altermagnet_meV_per_magnetic_atom": 1.6}, "structure": {"cell": {"a": 5.958, "b": 9.959, "c": 9.265}, "sites": [["Fe", "4a", 0, 0.1669, 0], ["Fe", "4a", 0, 0.172, 0.3951], ["V", "4a", 0, 0.3468, 0.7209], ["V", "8b", 0.2454, 0.4212, 0.2095], ["O", "4a", 0, 0.0125, 0.8426], ["O", "4a", 0, 0.1741, 0.6021], ["O", "4a", 0, 0.3302, 0.1176], ["O", "4a", 0, 0.494, 0.8291], ["O", "8b", 0.224, 0.2438, 0.8444], ["O", "8b", 0.2498, 0.0827, 0.1063]], "relaxed_in": "r²SCAN+U (U = 2.5 eV on Fe and 1 eV on V)", "starting_structure": "a calculated one from the Materials Project"}, "ground_state": {"method": "r²SCAN+U", "program": "dft", "energy_above_hull_meV_per_atom": 20, "magnetic_order": "antiferromagnetic"}, "notes_on_the_results": {"notes": ["In the calculated order, spins are parallel out to 3.21 Å, and opposed in all of the Fe2–V2 pairs at 3.35 Å and in all at 3.39 Å. An element's sites are numbered as they come in the structure. The real crystal's pattern can be another.", "It is an altermagnet, of d-wave type. No translation or inversion takes one spin's atoms to the other's, but a twofold screw rotation does. So the two spins' bands are split, with a sign that changes across two surfaces through Γ. Of the orders that were searched, the best that isn't an altermagnet lies 1.6 meV per Fe or V atom higher. An order that alternates from cell to cell is no altermagnet. For each of the 5 distinct ways to double the cell, the one that is most like this order was also run, with no atom moved from this order's own relaxed structure. The lowest of those, which alternates across the (001) planes, lies 14 meV per Fe or V atom higher. The energy that is given for the best other order counts the lowest of the doubled cells too.", "The splittings leave out spin–orbit coupling, and are between each band and the same band of the other spin at its k-point. A mean splitting is over a mesh of 251 k-points that is skewed to keep off the planes where symmetry allows no splitting. The largest splitting found in the top 1 eV of the filled states is 0.009 eV, between −0.98 and −0.97 eV from the valence top, at a point near k = (0.1, 0.5, 0.3). Bands are paired in order of energy, which understates a splitting where they cross. Here k is in the reciprocal axes of the conventional cell.", "Its class and wave type belong to the distorted crystal, and can be others in space group P6_3mc, with which the relaxation began.", "The remaining notes are on the crystal's structure and ground state.", "The crystal's relaxation began in space group P6_3mc with 26 atoms in the primitive cell, and didn't keep that symmetry."]}, "run_times": {"this_property": ["r²SCAN+U single point with band energies (26 atoms, 144 k-points, bands at 125 k-points, spin-polarised): 3.0 min on 16 vCPUs (Intel Xeon).", "r²SCAN+U single point, 6 runs (spin-polarised): from 50 s (26 atoms, 128 k-points) to 2.8 min (52 atoms, 64 k-points) on 16 vCPUs, summing to 9.1 min.", "Together these used 3.2 vCPU-hours."]}}